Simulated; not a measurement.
{"formula": "Eu3SnI8", "space_group": "R-3m", "property": "band gap", "method": {"name": "HSE06, without phonons or spin–orbit coupling", "program": "our DFT code", "known_error": "In our tests on three rock-salt chalcogenides of divalent europium, HSE06's gap was 1 to 1.5 eV narrower than the measured one, and we have no test on its other compounds."}, "notes": ["With divalent europium this gap depends on the code: VASP's is usually about 0.3 eV narrower than our DFT code's.", "Spin–orbit coupling, which is left out, may narrow this gap.", "In our tests on 207 iodides, it took 0.2 eV off the gap in the median, and up to 0.5.", "HSE06 with spin–orbit coupling isn't set up here for magnets.", "Coordinates of k are in the reciprocal axes of the conventional cell.", "The remaining notes are on the crystal's structure and ground state.", "r²SCAN can make the volume of a compound of divalent Eu 5% too small.", "r²SCAN puts europium's filled 4f states too high, so the real gap may be much wider than r²SCAN's.", "The ground state's two gaps alone don't show whether spin–orbit coupling has inverted the bands.", "r²SCAN+rVV10 can choose the wrong magnetic order, or give one to a crystal that really has none."], "caution": "The crystal's structure or ground state is in some doubt; see the notes after the results.", "values": {"band_gap_eV": 2.06, "gap_type": "direct", "valence_top_at": "zone-boundary point k = (0, 0, 1.5)", "conduction_bottom_at": "zone-boundary point k = (0, 0, 1.5)", "least_direct_gap_eV": 2.06, "band_gap_with_spin_orbit_eV": null}, "structure": {"cell": {"a": 4.6, "c": 84.051}, "sites": [["Eu", "3a", 0, 0, 0], ["Eu", "6c", 0, 0, 0.4173], ["Sn", "3b", 0, 0, 0.5], ["I", "6c", 0, 0, 0.062], ["I", "6c", 0, 0, 0.1453], ["I", "6c", 0, 0, 0.2275], ["I", "6c", 0, 0, 0.3114]], "relaxed_in": "r²SCAN+rVV10", "starting_structure": "a calculated one, made by putting other elements into a structure from the Materials Project or the Crystallography Open Database and relaxing it with the learned potential PET-OMat"}, "ground_state": {"method": "r²SCAN+rVV10", "program": "our DFT code", "energy_above_hull_meV_per_atom": 10, "band_gap_eV": 0.27, "band_gap_with_spin_orbit_eV": 0.09, "magnetic_order": "ferromagnetic", "kind_of_order_is_decided_in_this_method": false}, "notes_on_the_results": {"notes": ["Both edges belong to the majority spin.", "The remaining notes are on the crystal's structure and ground state.", "The magnetic order is undecided, since the lowest states are too close to rank with confidence."]}, "run_times": {"this_property": ["Our DFT code, HSE06 single point with band energies (12 atoms, 25 k-points, bands at 4 k-points, spin-polarised): 3.2 min on 16 vCPUs (Intel Xeon)."]}}